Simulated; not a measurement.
{"formula": "La2Pt3CuAs4", "space_group": "P-4m2", "property": "electric field gradients and quadrupole couplings", "method": {"name": "r²SCAN", "program": "dft", "known_error": "In our tests on 74 crystals, 83 quadrupole couplings of various elements lay typically 10% from the measured ones, and within 25% four times in five, though small ones can be far off."}, "notes": ["The gradients are for atoms at rest. Vzz is the tensor's principal value of largest size. A coupling is the size of eQVzz/h, for the isotope's tabulated quadrupole moment Q (Stone, IAEA, INDC(NDS)-0833, 2021). A site's number counts its element's sites in the structure's order.", "Spin–orbit coupling is left out, which can move the gradients at and beside Pt. In our tests it moved some heavy elements' by next to nothing, and Bi's in Bi₂Se₃ by over half."], "caution": "Some of these results are doubtful; see the notes after them.", "structure": {"cell": {"a": 4.468, "c": 9.794}, "sites": [["La", "2g", 0, 0.5, 0.2483], ["Pt", "1a", 0, 0, 0], ["Pt", "2g", 0, 0.5, 0.6169], ["Cu", "1b", 0.5, 0.5, 0], ["As", "1c", 0.5, 0.5, 0.5], ["As", "1d", 0, 0, 0.5], ["As", "2g", 0, 0.5, 0.8724]], "relaxed_in": "r²SCAN", "starting_structure": "a calculated one from the Alexandria database"}, "values": {"sites": {"La": {"Vzz_1e21_V_per_m2": 2.04, "asymmetry": 0.12, "isotope": "139La", "quadrupole_coupling_size_MHz": 10.1, "highest_NQR_line_MHz": 2.17}, "Pt1": {"Vzz_1e21_V_per_m2": null}, "Pt2": {"Vzz_1e21_V_per_m2": null}, "Cu": {"Vzz_1e21_V_per_m2": 0.09, "asymmetry": 0.0, "Vzz_axis": "along c", "isotope": "63Cu", "quadrupole_coupling_size_MHz": 0.497, "highest_NQR_line_MHz": 0.248}, "As1": {"Vzz_1e21_V_per_m2": -7.1, "asymmetry": 0.0, "isotope": "75As", "quadrupole_coupling_size_MHz": 53.4, "highest_NQR_line_MHz": 26.7}, "As2": {"Vzz_1e21_V_per_m2": -6.79, "asymmetry": 0.0, "isotope": "75As", "quadrupole_coupling_size_MHz": 51.1, "highest_NQR_line_MHz": 25.5}, "As3": {"Vzz_1e21_V_per_m2": -2.48, "asymmetry": 0.6, "isotope": "75As", "quadrupole_coupling_size_MHz": 18.6, "highest_NQR_line_MHz": 9.85}}}, "ground_state": {"method": "r²SCAN", "program": "dft", "energy_above_hull_meV_per_atom": 85, "magnetic_order": "none"}, "notes_on_the_results": {"notes": ["In 10²¹ V/m², Vzz comes out as −3.04 (asymmetry 0.00) at Pt1 and +4.52 (asymmetry 0.95) at Pt2. That isn't given as a value, since it's what is left of large parts that cancel, on which our codes have disagreed.", "At Cu, a coarser mesh of k-points changes the gradient by 9%.", "By Löwdin's projections, Cu's d orbitals hold 9.74 electrons, and dxy + dx²−y² − (dxz + dyz)/2 − dz² is +0.02, with z along the axis of Vzz. These counts move charge from anions to cations, so they compare only between sites with like neighbours, and to about 0.03 electron. A positive imbalance makes Vzz more positive, but uneven p orbitals, which aren't counted, often outweigh it.", "At La, As1, As2 and As3, a coarser mesh of k-points may change the gradient by up to a quarter, or by 0.04 × 10²¹ V/m² where it is small.", "Where the asymmetry is near 1, Vzz's sign and axis say little."]}, "run_times": {"this_property": ["r²SCAN single point with electric field gradients (10 atoms, 1,944 k-points): 59 s on 16 vCPUs (Intel Xeon).", "r²SCAN single point with electric field gradients (10 atoms, 968 k-points): 77 s on 4 vCPUs (Intel Xeon).", "r²SCAN single point (10 atoms, 486 k-points): 67 s on 4 vCPUs (Intel Xeon).", "Together these used 25 vCPU-minutes."]}}